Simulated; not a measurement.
{"reaction": "SnCl2(thf) → SnCl2 + THF", "what": "Loss of thf from dichloro(tetrahydrofuran)tin as a neutral molecule, in the gas", "ligands": {"thf": "tetrahydrofuran"}, "about": "Each species is calculated as one uncharged molecule in vacuum, in its lowest form found, whatever its form in a real solid, liquid or vapour. Molecules are chosen to fill series, and some have never been made.", "series": ["Loss of thf from MCl2(thf) as a neutral molecule, in the gas", "Loss of L from SnCl2L as a neutral molecule, in the gas"], "method": {"program": "The DFT code, in Gaussian basis sets, with all electrons and scalar relativity (X2C).", "structures": "Shapes, conformers and spins were searched with the learned potential OrbMol-v2. The lowest few of each spin were then relaxed in PBE0-D3(BJ), which also gave the harmonic vibrations. That used x2c-TZVPPall on C and H, and the energies' basis on other atoms.", "energies": "Single points on those structures, each with a search for lower electronic states, in x2c-TZVPPall (quadruple zeta from K on) with added diffuse functions, and with no counterpoise correction. Open shells are unrestricted, and so is a singlet where that lowers it. Each species has the spin that is lowest in ωB97M-V, which is the main method. ωB97M(2) is a double hybrid.", "CCSD(T)": "On restricted Hartree–Fock orbitals, in x2c-TZVPPall, plus MP2's change on going to x2c-QZVPPall with added diffuse functions. Hf to Hg instead have cc-pwCVTZ-PP and cc-pwCVQZ-PP, with core potentials. The valence is correlated, with any shells just under it, and the rest is frozen. It isn't extrapolated to a complete basis.", "thermal_terms": "An ideal gas at 1 bar, of rigid rotors with PBE0-D3(BJ)'s unscaled harmonic vibrations. The entropy of modes under about 100 cm⁻¹ is damped by Grimme's formula. Only one conformer counts, so entropies and free energies of floppy molecules are rough. All the methods share these terms, and the spin–orbit shift.", "charges_and_bond_orders": "Intrinsic charges and spin populations come from the DFT code's own form of intrinsic atomic orbitals, and bond orders are Wiberg–Mayer indices in similar orbitals.", "spin_orbit_coupling": "Its shift is that of self-consistent two-component PBE0, in a triple-zeta basis with spin–orbit core potentials on heavy atoms. A light degenerate radical has its first-order lowering instead, and a free F, Cl or Br atom has its hydride's shift plus that lowering (an atom's from the DFT code's built-in PBE atom)."}, "check_against_measurements": "This reaction counts as unchecked, as the check had too few cases like it. On 25 measured binding enthalpies of neutral ligands (mostly CO on transition metals, and amines and ethers on group 13), ωB97M-V is off by a mean of 13 kJ/mol (12%), and misses the marks that were set beforehand.", "check_of_the_search": "Of 139 random reactions that were searched again, with 2.5 times the effort and other random starts, 0 of 263 species and 2 of 32 saddles came out over 4 kJ/mol lower. The largest fall in a barrier was 41 kJ/mol (13%). The reaction enthalpies moved by a mean of 0.1 kJ/mol (0.04%). That leaves out 1 whose repeat hadn't ended.", "products_less_reactants": {"enthalpy_at_298_K_kJ_per_mol": {"ωB97M-V": 85.5, "PBE0-D3(BJ)": 79.2, "r²SCAN-D4": 83.5, "ωB97M(2)": 86.0, "CCSD(T)": 84.7}, "agreement": "The 5 values agree on its sign. They span 7 kJ/mol, or 8% of ωB97M-V's.", "its_parts_kJ_per_mol": {"ωB97M-V electronic energy": 92.7, "spin–orbit shift": -0.3, "PBE0-D3(BJ) zero-point energy": -5.9, "heating to 298 K": -1.0}, "PBE0-D3(BJ)_entropy_at_298_K_J_per_mol_K": 164, "ωB97M-V_Gibbs_energy_at_1_bar_kJ_per_mol": {"298 K": 37, "500 K": 2, "700 K": -32}, "D3(BJ)_dispersion's_part_of_PBE0's_value_kJ_per_mol": 17.6}, "the_broken_bond_in_PBE0-D3(BJ)": {"ligand": "thf", "distances_Å": {"Sn–O": 2.333}, "bond_order": 0.31, "relaxed_force_constant_N_per_m": 60, "ligand's_intrinsic_charge_e": 0.17, "ligand's_Bader_charge_e": 0.05, "electronic_energy_to_part_the_unrelaxed_fragments_kJ_per_mol": 92, "their_relaxation_afterwards_kJ_per_mol": {"the rest": -3, "the ligand": -4}}, "ceilings_on_the_rate": {"method": "A rough ceiling, as no path was searched: the equilibrium constant, times the rate at which the two products would rejoin if every collision of hard spheres 5 Å across did so, and at most kT/h. A barrier to rejoining, a change of spin or the need to line up makes the real rate lower, perhaps by powers of ten. It's the forward rate alone, in the high-pressure limit, so a small molecule at a reactor's pressure can be far slower, and a surface far faster. The rates aren't checked against measurements, and an error of 10 kJ/mol changes one 8-fold at 300 °C. The methods share their entropies, whose error can be tenfold too, and isn't in the spread.", "200 °C": {"log10_of_the_rate_per_s": {"ωB97M-V": 9.0, "PBE0-D3(BJ)": 9.7, "r²SCAN-D4": 9.2, "ωB97M(2)": 8.9, "CCSD(T)": 9.1}, "spread_across_methods_in_powers_of_ten": 0.7, "in_ωB97M-V": {"set_by": "the products' parting", "ΔH_kJ_per_mol": 83, "log10_of_the_prefactor_of_exp(−ΔH/RT)_per_s": 18.1}}, "300 °C": {"log10_of_the_rate_per_s": {"ωB97M-V": 10.6, "PBE0-D3(BJ)": 11.2, "r²SCAN-D4": 10.8, "ωB97M(2)": 10.6, "CCSD(T)": 10.7}, "spread_across_methods_in_powers_of_ten": 0.6, "in_ωB97M-V": {"set_by": "the products' parting", "ΔH_kJ_per_mol": 81, "log10_of_the_prefactor_of_exp(−ΔH/RT)_per_s": 18.0}}, "400 °C": {"log10_of_the_rate_per_s": {"ωB97M-V": 11.8, "PBE0-D3(BJ)": 12.3, "r²SCAN-D4": 11.9, "ωB97M(2)": 11.7, "CCSD(T)": 11.8}, "spread_across_methods_in_powers_of_ten": 0.5, "in_ωB97M-V": {"set_by": "the products' parting", "ΔH_kJ_per_mol": 79, "log10_of_the_prefactor_of_exp(−ΔH/RT)_per_s": 17.9}}}, "species": [{"species": "SnCl2(thf)", "name": "dichloro(tetrahydrofuran)tin", "formula": "C4H8Cl2OSn", "spin": "singlet", "starts_relaxed": {"by the learned potential": 40, "by DFT, until clearly higher": 3}, "in_PBE0-D3(BJ)": {"bonds_to_the_centre": [{"ligand": "Cl", "count": 1, "distances_Å": {"Sn–Cl": 2.421}, "bond_order": 0.8, "relaxed_force_constant_N_per_m": 150, "ligand's_intrinsic_charge_e": -0.47}, {"ligand": "Cl", "count": 1, "distances_Å": {"Sn–Cl": 2.399}, "bond_order": 0.84, "relaxed_force_constant_N_per_m": 164, "ligand's_intrinsic_charge_e": -0.45}, {"ligand": "thf", "count": 1, "distances_Å": {"Sn–O": 2.333}, "bond_order": 0.31, "relaxed_force_constant_N_per_m": 60, "ligand's_intrinsic_charge_e": 0.17}], "angles_degrees": {"Cl–Sn–Cl": [98], "Cl–Sn–O": [86, 89]}, "centre's_charge_e": {"intrinsic": 0.75, "Bader": 1.25}, "dipole_moment_D": 5.5, "highest_filled_level_eV": -7.17, "orbital_gap_eV": 5.88, "zero_point_energy_kJ_per_mol": 318.1, "entropy_at_298_K_J_per_mol_K": 439, "strongest_harmonic_infrared_bands_[cm⁻¹,km/mol]": [[307, 80], [330, 46], [889, 66], [1065, 76], [3060, 31]], "atoms_Å": "Sn 0.000 0.000 0.000; Cl 1.511 -1.112 -1.530; Cl -1.074 1.440 -1.591; C 4.020 1.391 -0.012; C 3.554 2.668 -0.700; C 2.079 2.401 -0.900; O 1.689 1.590 0.242; C 2.868 1.103 0.924; H 4.118 0.582 -0.738; H 4.964 1.504 0.520; H 4.060 2.854 -1.646; H 3.708 3.533 -0.051; H 1.887 1.824 -1.805; H 1.449 3.288 -0.897; H 2.953 1.647 1.868; H 2.735 0.040 1.130"}}, {"species": "SnCl2", "name": "tin dichloride", "formula": "Cl2Sn", "spin": "singlet", "spins_tried": ["singlet", "triplet"], "starts_relaxed": {"by the learned potential": 14, "by DFT, until clearly higher": 6}, "in_PBE0-D3(BJ)": {"bonds_to_the_centre": [{"ligand": "Cl", "count": 2, "distances_Å": {"Sn–Cl": 2.364}, "bond_order": 0.95, "relaxed_force_constant_N_per_m": 193, "ligand's_intrinsic_charge_e": -0.39}], "angles_degrees": {"Cl–Sn–Cl": [98]}, "centre's_charge_e": {"intrinsic": 0.79, "Bader": 1.21}, "dipole_moment_D": 3.18, "highest_filled_level_eV": -8.05, "orbital_gap_eV": 4.89, "zero_point_energy_kJ_per_mol": 4.9, "entropy_at_298_K_J_per_mol_K": 305, "strongest_harmonic_infrared_bands_[cm⁻¹,km/mol]": [[120, 3], [339, 99], [357, 48]], "atoms_Å": "Sn 0.000 0.000 0.000; Cl -2.146 -0.925 0.359; Cl 0.854 -1.678 -1.430"}}, {"species": "THF", "name": "tetrahydrofuran", "formula": "C4H8O", "smiles": "C1CCOC1", "spin": "singlet"}], "run_times": ["search over shapes, conformers and spins, with the learned potential OrbMol-v2, 3 runs (3 to 16 atoms): 10 to 98 s each on 4 vCPUs (AMD EPYC, Intel Xeon).", "PBE0-D3(BJ) relaxations and vibrations, in the DFT code (16 atoms): 193 s on 8 vCPUs (AMD EPYC).", "single points in four functionals, with PBE0's charges and bond orders, in the DFT code (16 atoms): 84 s on 8 vCPUs (AMD EPYC).", "PBE0-D3(BJ) relaxations and vibrations, in the DFT code, 2 runs (3 to 13 atoms): 22 to 92 s each on 4 vCPUs (AMD EPYC).", "single points in four functionals, with PBE0's charges and bond orders, in the DFT code, 2 runs (3 to 13 atoms): 16 to 46 s each on 4 vCPUs (AMD EPYC).", "PBE0 single points without and with spin–orbit coupling, in the DFT code (16 atoms): 9 s on 8 vCPUs (AMD EPYC).", "CCSD(T) in a triple-zeta basis, and MP2 in a quadruple-zeta one, in the DFT code, 2 runs (13 to 16 atoms): 18 to 325 s each on 16 vCPUs (AMD EPYC).", "PBE0 single points without and with spin–orbit coupling, in the DFT code, 2 runs (3 to 13 atoms): 3 to 5 s each on 4 vCPUs (AMD EPYC).", "CCSD(T) in a triple-zeta basis, and MP2 in a quadruple-zeta one, in the DFT code (3 atoms): 8 s on 8 vCPUs (AMD EPYC).", "PBE0-D3(BJ) single points of the two unrelaxed fragments, in the DFT code (3 atoms): 6 s on 4 vCPUs (AMD EPYC)."]}